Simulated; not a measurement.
{"formula": "Cs2UNp2S6", "space_group": "C2/m", "property": "magnetic ground state among collinear orders", "method": {"name": "r²SCAN+rVV10", "program": "dft", "known_error": "On compounds of Ce, Yb and the actinides in our tests, it told rightly whether a magnet has a net moment or is an antiferromagnet in 29 of 41, and gave moments to 30 of 43 that have no magnetic order."}, "notes": ["The moments are spins alone, and a site's is that within a sphere whose radius is about 0.4 of its atom's shortest bond.", "A label such as S1 counts that element's sites, in the structure's order.", "The values with spin–orbit coupling rest on a further run, with no atom moved and the spins started along c. All the others leave it out. A small change in an actinide's spin doesn't show that the coupling matters little.", "A partly filled 5f shell has several states in r²SCAN, and a calculation can end in one that is up to 0.1 eV per atom above the lowest, with another gap and another ranking of the magnetic orders.", "The moments on uranium and neptunium are the spins alone, without the orbital moment, which opposes the spin and is usually as large or larger. The real moments on uranium and neptunium, and their order, may be quite different, or they may vanish.", "r²SCAN puts the filled 5f levels of uranium and neptunium too high and the empty ones too low, so the real gap may be much wider than r²SCAN's."], "caution": "Some of these results are doubtful; see the notes after them.", "structure": {"cell": {"a": 7.111, "b": 12.307, "c": 8.484, "beta": 106.33}, "sites": [["Cs", "4g", 0, 0.1683, 0], ["U", "2c", 0, 0, 0.5], ["Np", "4h", 0, 0.3337, 0.5], ["S", "4i", 0.2635, 0, 0.3209], ["S", "8j", 0.223, 0.1642, 0.6795]], "relaxed_in": "r²SCAN+rVV10", "starting_structure": "a calculated one from the Alexandria database"}, "values": {"magnetic_order": "ferromagnetic", "kind_of_order_is_decided_in_this_method": false, "net_moment_μB_per_formula_unit": 10.0, "magnetisation_T": 0.33, "site_moments_μB": {"U": 2.07, "Np": 3.56, "S1": -0.06, "S2": -0.05}, "with_spin_orbit": {"sizes_of_spin_moments_μB": {"U": 1.94, "Np": 3.41}, "net_spin_moment_μB_per_formula_unit": 9.63}, "without_it_on_the_same_k_points": {"sizes_of_spin_moments_μB": {"U": 2.07, "Np": 3.56}, "net_spin_moment_μB_per_formula_unit": 10.0}, "list_of_orders_from_another_structure_or_filling": [{"order": "spins opposed in all of the Np–Np pairs at 4.05 Å, half of the Np–U pairs at 4.08 Å, all at 4.11 Å and half at 8.48 Å", "energy_meV_per_magnetic_atom": -80}, {"order": "spins opposed in none of the Np–Np pairs at 4.05 Å, none of the Np–U pairs at 4.08 Å, all at 4.11 Å and none at 8.48 Å", "energy_meV_per_magnetic_atom": -47}, {"order": "spins opposed in none of the Np–Np pairs at 4.05 Å, none of the Np–U pairs at 4.08 Å, all at 4.11 Å and all at 8.48 Å", "energy_meV_per_magnetic_atom": -46}, {"order": "Np opposed to U (spins opposed in none of the Np–Np pairs at 4.05 Å, all of the Np–U pairs at 4.08 Å, all at 4.11 Å and all at 8.48 Å)", "energy_meV_per_magnetic_atom": -22}, {"order": "parallel spins", "energy_meV_per_magnetic_atom": 0}]}, "ground_state": {"method": "r²SCAN+rVV10", "program": "dft", "energy_above_hull_meV_per_atom": 2}, "notes_on_the_results": {"notes": ["By their coarse meshes of k-points, the list's energies can be several meV off.", "The magnetic order is undecided, since an order that lay near or below parallel spins in rougher runs has no final run on this structure. The values are for the lowest that has one.", "This is the lowest state found from 12 collinear starts. The list's distances and energies, per U or Np atom, are from rougher runs with fewer k-points, on the structure to which parallel spins first relaxed. With the two compared states relaxed and with the full k-points, the best other state lies 29 meV per U or Np atom higher. The list leaves out further states, from −45 up.", "Parallel spins gain 118 meV per U or Np atom by a distortion that changes the crystal's symmetry, to which an opposed order led. Much of that gain may come from another filling of the f orbitals, and not from the atoms' moves.", "A distortion to a lower symmetry strains the crystal by up to 0.2% and shifts atoms by up to 0.01 Å, which is averaged out in the structure that is given. Before that averaging, U has 6 S (2 at 2.72, 2 at 2.73 and 2 at 2.77 Å).", "Another order, which lay 47 meV per U or Np atom below parallel spins in the rougher runs, has no final run on this state's structure. So their lead may be smaller.", "The list is from before parallel spins gained 118 meV per U or Np atom, so its differences hold much of that gain, and aren't couplings of the spins."]}}